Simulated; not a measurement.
{"formula": "Sc5Si2As", "space_group": "I4/mcm", "property": "relaxed structure and formation energy", "method": {"name": "r²SCAN", "program": "dft", "known_error": "On alloys and other crystals with few anions or none in our tests, it missed measured formation enthalpies by 0.05 eV per atom and volumes by 1.5% on average. Its competing phases and elements may have used any of our builds. Put on one zero, their energies agreed within 0.13 meV per atom in nine of ten, but about one magnetic run in fifty ended in another state."}, "notes": ["A learned potential took the relaxation's first steps, and DFT finished it. No distortion of lower symmetry was looked for, except any that an order of spins or orbitals brings, so the crystal may be unstable against one.", "The hull is built from a list of measured and predicted phases of these elements, in the same method. Most of those were relaxed by a learned potential and then loosely by DFT, which in a few left the potential's cell as it was.", "In our tests the cohesive energies of 22 transition metals missed by 0.4 eV per atom on average, and a compound carries its elements' errors in proportion.", "The states at the Fermi level are averaged over about 0.1 eV.", "A label such as Sc1 counts that element's sites, in the structure's order.", "Our list of phases has no other structure of this formula, so none was compared.", "r²SCAN can give a metal moments that are too large, or that the real one lacks, and can choose the wrong order."], "values": {"formation_energy_eV_per_atom": -0.89, "energy_above_hull_meV_per_atom": 67, "cohesive_energy_eV_per_atom": 4.93, "band_gap_eV": 0.0, "states_at_fermi_level_per_eV_per_atom": 0.76, "unenhanced_sommerfeld_coefficient_mJ_per_K2_per_mol_of_atoms": 1.8, "density_g_per_cm3": 3.78, "volume_Å3_per_atom": 19.56, "magnetic_order": "ferromagnetic", "kind_of_order_is_decided_in_this_method": true, "net_moment_μB_per_formula_unit": 2.35, "dimensions_of_bonding": 3, "is_polar": false, "nearest_neighbours_Å": {"Si–Si": 2.57, "Sc–Si": 2.74, "Sc–As": 2.93}, "neighbours": {"Sc1": "4 Si at 2.76 Å, 2 As at 3.17 Å and 8 Sc at 3.20 Å", "Sc2": "3 Si (1 at 2.74 and 2 at 2.79 Å), 2 As at 2.93 Å and 6 Sc at 3.12 to 3.54 Å", "Si": "1 Si at 2.57 Å and 8 Sc (2 at 2.74, 2 at 2.76 and 4 at 2.79 Å)", "As": "10 Sc (8 at 2.93 and 2 at 3.17 Å)"}, "lowest_mixture_of_other_formulas": [{"formula": "Sc10Si3As3", "space_group": "P-62m", "share_of_atoms": 0.667, "formation_energy_eV_per_atom": -1.03, "structure_is_from": "Alexandria"}, {"formula": "Sc5Si3", "space_group": "P6_3/mcm", "share_of_atoms": 0.333, "formation_energy_eV_per_atom": -0.81, "structure_is_from": "the Materials Project"}], "energy_above_that_mixture_meV_per_atom": 67}, "structure": {"cell": {"a": 7.024, "c": 12.686}, "sites": [["Sc", "4c", 0, 0, 0], ["Sc", "16l", 0.1668, 0.6668, 0.1456], ["Si", "8h", 0.3709, 0.8709, 0], ["As", "4a", 0, 0, 0.25]], "relaxed_in": "r²SCAN", "before_relaxation": {"source": "a calculated one from the Alexandria database", "space_group": "I4/mcm", "cell": {"a": 7.062, "c": 12.534}, "sites": [["Sc", "4c", 0, 0, 0], ["Sc", "16l", 0.1653, 0.6653, 0.1457], ["Si", "8h", 0.3695, 0.8695, 0], ["As", "4a", 0, 0, 0.25]]}}, "notes_on_the_results": {"notes": ["The formation energy is relative to hcp Sc (ferromagnetic in r²SCAN, unlike the real metal; the moments lower that metal by about 40 meV per Sc atom), diamond Si and black As (not its usual form)."]}, "run_times": {"relaxation_and_ground_state": ["The learned potential PET-MAD, first guess at the structure, which DFT may not use (16 atoms): 15 s on 4 vCPUs (Intel Xeon).", "r²SCAN single point, 5 runs (16 atoms): from 13 s (5×5×5 k-mesh, light settings) to 49 s (5×5×5 k-mesh, spin-polarised, light settings) on 4 vCPUs (Intel Xeon), summing to 2.2 min.", "r²SCAN single point, 12 runs (spin-polarised): from 12 s to 97 s (both of those: 32 atoms, 64 k-points, light settings) on 16 vCPUs, summing to 6.2 min.", "r²SCAN relaxation, 4 runs (spin-polarised): from 14 s (16 atoms, 147 k-points, 5 steps) to 1.8 min (32 atoms, 144 k-points, 2 steps) on 16 vCPUs, summing to 4.4 min.", "r²SCAN single point, 3 runs (16 atoms, 5×5×5 k-mesh, spin-polarised, light settings): 31 s to 2.8 min each on 16 vCPUs, summing to 4.4 min.", "r²SCAN single point with band energies (16 atoms, 288 k-points, bands at 90 k-points, spin-polarised): 17 s on 16 vCPUs (AMD EPYC).", "Together these used 4.2 vCPU-hours."]}}